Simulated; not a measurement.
{"property": "XPS core-level shifts at a defect", "host": "crystalline InGaZnO₄, with Ga and Zn ordered in rows", "formula": "InGaZnO4", "space_group": "P2/m", "defect": "an interstitial Zn", "symbol": "Zn_i(+2)", "charge": 2, "series": ["Core-level shifts of the host's atoms around native defects in crystalline InGaZnO₄, with Ga and Zn ordered in rows"], "method": "Every value is calculated by DFT, and not measured, in the plane-wave PAW program VASP 6.6.1. The cell has 168 sites, on a lattice from r²SCAN in our DFT code, with one mean-value k-point, a cutoff of 410 eV, a finer grid for the density than usual and the PAW files Ga_d_GW, In_d, O and Zn. The start is the lowest state of this charge in an earlier search of many sites, shapes and spins, in r²SCAN and HSE06. Its relaxation is in the meta-GGA r²SCAN, as a closed shell. That state's bonds, charges and core levels are used to choose at most three atoms, within 5.5 Å of the defect. On that structure, r²SCAN, the screened hybrid HSE06 and the GGA PBEsol give each one's binding energy as the difference of two total energies (ΔSCF), without and with a whole core hole. Its electron leaves the cell, the valence electrons relax, and the atoms and the other core electrons are held. The hole has no spin, and there is no spin–orbit coupling. Such an energy holds a constant of the PAW file, so only its shift is given, from a reference in the same supercell. Our own code aligns each cell with the perfect one by its far atoms' core levels, and takes out the potential of a charged defect's images, as Kumagai and Oba's point charges (Phys. Rev. B 89, 195205) in the crystal's calculated static permittivity. Bader charges are from critic2, with the smooth valence density summed in the whole density's basins, so they can differ from all-electron ones. The warm-ups start from neutral atoms' density, which in a charged cell draws a harmless warning from VASP's mixer (BRMIX).", "definitions": "A positive shift is to a higher binding energy. It's that between two peaks of one sample, with one Fermi level, in the limit of few defects. A defect that moves the Fermi level also moves all the peaks together, which isn't counted. A charged defect's own potential is counted, with no screening by free carriers or by a nearby defect of the other sign. The initial-state part is from the Kohn–Sham core level in the ground state, and the screening part is the rest, which is negative where the electrons screen the hole better than at the reference. The final state is the one that an SCF with a closed shell reached, and there are no satellites, widths or intensities. Few atoms lie beside a dilute defect, so a shift doesn't show that its peak could be seen. A small v is a vacancy.", "lab_check": "This method missed its lab check, whose mark was a mean miss of 25%. On 36 shifts of a host's atom with one or two known bonds changed, r²SCAN's mean miss was 0.63 eV, or 56% of the measured shifts' mean size (59% in HSE06 and 52% in PBEsol). Of the 34 that were measured at 0.3 eV or more, it gave 33 the right sign and 1 almost no shift, but it gave the smaller shift of Si–H in silicon the wrong sign. All are lines of O, C, Si, Ge or As, so no metal's line was checked, and none was measured at a lone defect in a bulk crystal. They are of the same bond at a surface, at an interface or in a film, where its strain, screening and charge differ. Our shift was too large in 13 of the 14 where our defect was charged (mostly O–H), and too small in 15 of the 22 where it was neutral. On 6 shifts between two forms of a guest, mostly in heavily doped or implanted samples, r²SCAN's mean miss was 2.55 eV (89%), with every sign right. Most of that miss is from two shifts in SiO₂ between forms of opposite charge, which it made about 2.5 times too large.", "known_error": "In our tests in r²SCAN, a cell about twice as large moved 35 shifts at 16 charged defects by a mean 0.02 eV (1.5% of their mean size) and at most 0.08, and 12 shifts at 6 neutral ones by a mean 0.04 eV (6%) and at most 0.15, at a deep defect in silicon. A cutoff of 600 eV with harder PAW files for the light elements moved 20 shifts by a mean 0.01 eV (0.7%). Like atoms' core levels in the perfect cells differ by up to 0.04 eV, and mostly by under 0.01, so a shift of under 0.1 eV means little. Searching 47 defects again, with three times the random moves, found a state that was over 0.1 eV lower at 5 of their 154 stable charges (3%), all in oxides.", "notes": ["In the search for starts, the same atoms had a lower state as another defect, so this one is metastable."], "lines": [{"line": "In 3d", "atom": "In1", "which": "part of the defect itself, on no site of In's own or sharing one", "neighbours_in_r²SCAN": "4 O at 2.05 to 2.12 Å, 3 Zn at 2.47 to 2.95 Å and 1 Ga at 2.95 Å", "Bader_charge_in_r²SCAN_e": 1.78, "against": "the mean line of In's sites in the perfect crystal", "shift_eV": {"r²SCAN": 1.23, "HSE06": 1.33, "PBEsol": 1.17}, "agreement_between_methods": "The three methods agree on the sign. They span 0.16 eV, or 13% of their mean size.", "parts_in_r²SCAN_eV": {"initial_state": 1.48, "screening": -0.25}, "alignment_and_images_included_in_r²SCAN_eV": 0.6, "reference_sites_in_r²SCAN": [{"share": 0.5, "neighbours": "6 O at 2.17 to 2.23 Å", "Bader_charge_e": 1.94, "shift_from_the_mean_eV": -0.03}, {"share": 0.5, "neighbours": "6 O at 2.15 to 2.21 Å", "Bader_charge_e": 1.94, "shift_from_the_mean_eV": 0.03}]}, {"line": "O 1s", "atom": "O5", "which": "the O whose bonds the defect changes most, or one of several such, which is on or near a site of its own, 1.9 Å from the nearest part of the defect", "neighbours_in_r²SCAN": "2 Zn at 1.94 to 2.13 Å and 2 In at 2.19 Å", "Bader_charge_in_r²SCAN_e": -1.27, "against": "the line of O on the same kind of site in the perfect crystal", "shift_eV": {"r²SCAN": 0.87, "HSE06": 0.89, "PBEsol": 0.82}, "shift_from_the_mean_line_of_all_its_sites_eV": {"r²SCAN": 0.63, "HSE06": 0.66, "PBEsol": 0.58}, "agreement_between_methods": "The three methods agree on the sign. They span 0.07 eV, or 8% of their mean size.", "parts_in_r²SCAN_eV": {"initial_state": 1.04, "screening": -0.17}, "alignment_and_images_included_in_r²SCAN_eV": 0.59, "reference_sites_in_r²SCAN": [{"share": 0.25, "neighbours": "2 Ga at 1.88 to 2.15 Å and 2 Zn at 1.97 to 1.98 Å", "Bader_charge_e": -1.3, "shift_from_the_mean_eV": 0.07}, {"share": 0.25, "neighbours": "2 Ga at 1.89 to 1.90 Å and 2 Zn at 1.99 to 2.34 Å", "Bader_charge_e": -1.3, "shift_from_the_mean_eV": 0.27}, {"is_this_atom's": true, "share": 0.25, "neighbours": "1 Zn at 1.98 Å and 3 In at 2.15 to 2.17 Å", "Bader_charge_e": -1.28, "shift_from_the_mean_eV": -0.24}, {"share": 0.25, "neighbours": "1 Ga at 1.94 Å and 3 In at 2.21 to 2.23 Å", "Bader_charge_e": -1.3, "shift_from_the_mean_eV": -0.1}]}, {"line": "Zn 2p", "atom": "Zn2", "which": "part of the defect itself, on no site of Zn's own or sharing one", "neighbours_in_r²SCAN": "4 O at 1.93 to 1.94 Å, 1 In at 2.47 Å, 2 Zn at 2.67 Å and 1 Ga at 2.71 Å", "Bader_charge_in_r²SCAN_e": 1.19, "against": "the line of Zn in the perfect crystal", "shift_eV": {"r²SCAN": 1.43, "HSE06": 1.44, "PBEsol": 1.35}, "agreement_between_methods": "The three methods agree on the sign. They span 0.09 eV, or 6% of their mean size.", "parts_in_r²SCAN_eV": {"initial_state": 2.11, "screening": -0.68}, "alignment_and_images_included_in_r²SCAN_eV": 0.6, "reference_sites_in_r²SCAN": [{"neighbours": "5 O at 1.97 to 2.34 Å", "Bader_charge_e": 1.33}]}], "structure_in_r²SCAN": {"shape": "One In lies between the sites, with 4 O at 2.05 to 2.12 Å, 3 Zn at 2.47 to 2.95 Å and 1 Ga at 2.95 Å. One Zn lies between the sites, with 4 O at 1.93 to 1.94 Å, 1 In at 2.47 Å, 2 Zn at 2.67 Å and 1 Ga at 2.71 Å. A 6-fold site of In is empty, 1.05 Å from the In and 1.43 Å from the Zn. Those two atoms are 2.47 Å apart. The empty site of In is of kind 1 of 2, which has 6 O at 2.17 to 2.23 Å in the perfect crystal.", "largest_force_eV_per_Å": 0.02, "triplet_above_the_closed_shell_at_this_structure_and_k_point_eV": 2.47, "nearest_and_most_shifted_atoms": {"columns": "atom, x, y and z (Å from the defect's middle), Bader charge (e), and initial-state shift (eV; Ga 2p, In 3d, O 1s and Zn 2p) from its own site in the perfect crystal, or for one of the defect's own atoms from its reference", "rows": ["In1 -0.059 -0.017 -1.171 +1.78 +1.48", "Zn2 0.050 0.010 1.300 +1.19 +2.11", "O3 0.098 0.051 3.227 -1.32 +1.12", "O4 -0.017 -1.877 0.898 -1.26 +1.01", "O5 -1.614 0.912 0.884 -1.27 +1.04", "O6 1.712 0.993 1.085 -1.28 +0.91", "O7 0.036 2.035 -1.232 -1.25 +0.99", "O8 1.763 -0.972 -1.224 -1.25 +0.99", "O9 -1.827 -1.055 -1.359 -1.27 +0.96", "O10 -0.091 -0.043 -3.290 -1.32 +1.04", "Zn11 0.008 -2.029 3.019 +1.32 +0.97", "Zn12 -1.742 1.011 3.008 +1.32 +1.00", "Ga13 1.776 1.028 3.120 +1.92 +0.79", "Zn14 0.010 2.028 -3.295 +1.33 +0.80", "Zn15 1.752 -0.991 -3.286 +1.33 +0.81", "Ga16 -1.754 -1.009 -3.375 +1.93 +0.74"]}, "primitive_cell_Å": ["6.6346 0.0248 0.0275", "-1.6479 2.8543 0.0000", "1.6985 0.9806 8.6074"], "supercell_matrix": [[-2, -3, 1], [0, 3, -1], [-1, -3, -1]], "nearest_image_Å": 13.2}, "run_times": ["r²SCAN relaxation in VASP, with core levels and a triplet's single point (169 atoms): 1,980 s on 16 vCPUs (Intel Xeon).", "r²SCAN relaxation of the perfect cell in VASP, with core levels (168 atoms): 1,183 s on 16 vCPUs (AMD EPYC).", "r²SCAN single point in VASP, and its Bader charges in critic2, 2 runs (168 to 169 atoms): 739 to 760 s each on 16 vCPUs (AMD EPYC).", "r²SCAN single points without a core hole and with each, in VASP, from a semilocal warm-up, 4 runs (168 to 169 atoms): 1,094 to 4,509 s each on 16 vCPUs (AMD EPYC).", "HSE06 single point without a core hole, in VASP, from a semilocal warm-up, 2 runs (168 to 169 atoms): 3,135 to 3,777 s each on 16 vCPUs (AMD EPYC).", "HSE06 single point with a core hole, in VASP, from a semilocal warm-up, 10 runs (168 to 169 atoms): 2,747 to 4,150 s each on 16 vCPUs (AMD EPYC, Intel Xeon).", "PBEsol single points without a core hole and with each, in VASP, from a semilocal warm-up, 4 runs (168 to 169 atoms): 609 to 3,202 s each on 16 vCPUs (AMD EPYC, Intel Xeon).", "PBEsol single point without a core hole, in VASP, from a semilocal warm-up (168 atoms): 293 s on 16 vCPUs (AMD EPYC)."]}